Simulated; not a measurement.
{"formula": "Mo9Ni7P6", "space_group": "P-1", "property": "orbital make-up of the electronic states", "method": {"name": "r²SCAN, with Löwdin's projections of the states", "program": "our DFT code", "known_error": "In our tests on 61 crystals, our DFT code and VASP agreed within 0.05 eV on a centre and 1 point on a share nine times in ten, but another choice of orbitals often changes a share by 10 to 60% of itself, and typically moves a centre by 0.1 eV, or by 0.3 for an early metal's d and 0.7 for a metal's p."}, "notes": ["Our DFT code projects the states on free atoms' orbitals, made orthogonal by Löwdin's method, and our own script averages over energy, so counts and shares are approximate.", "A shell's centre is the mean energy of the middle 80% of its filled states, over all its element's atoms, and its marks are the means around their 10% and 90% points. Its count includes its share of the bonds, so a formally empty shell has one too.", "Energies are from the Fermi level, and states are counted down to −12 eV, or −17 for Mo 4d and P 3p. A shell may have gaps between its marks, so its centre is a mean and needn't be a level. Weight in a distant band can pull a mark far out, and the centre too.", "Densities of states are of both spins, and are converged to about 5%, except beside narrow peaks and in dips. Those at the Fermi level are averaged over about 0.1 eV, so beside a steep edge they take in its tail.", "The rest of the states lies in shells that aren't named, such as most elements' outer s, or in no orbital, as between the atoms. Most metals' empty p shells aren't projected on, so their neighbours' counts and shares take in part of that weight."], "values": {"filled_shells": {"Mo 4d": {"electrons_per_atom": 5.4, "centre_eV": -3.25, "lower_mark_eV": -7.1, "upper_mark_eV": -0.6}, "Ni 3d": {"electrons_per_atom": 8.8, "centre_eV": -2.47, "lower_mark_eV": -4.5, "upper_mark_eV": -0.8}, "P 3p": {"electrons_per_atom": 3.5, "centre_eV": -6.01, "lower_mark_eV": -7.7, "upper_mark_eV": -2.9}}, "states_at_the_fermi_level_per_eV_per_atom": 0.65, "mean_states_per_eV_per_atom_in_ranges_from_the_fermi_level": {"−1.5 to 0 eV": 0.86, "−0.3 to 0 eV": 0.66, "0 to 0.3 eV": 0.62, "0 to 1.5 eV": 0.68}, "shares_at_the_fermi_level_percent": {"Mo 4d": 64, "Ni 3d": 27, "P 3p": 4, "the rest": 5}, "states_at_the_fermi_level_per_eV_per_atom_of_its_element": {"Mo 4d": 1.02, "Ni 3d": 0.55, "P 3p": 0.094}}, "structure": {"cell": {"a": 6.985, "b": 7.007, "c": 7.031, "alpha": 68.86, "beta": 72.61, "gamma": 60.48}, "sites": [["Mo", "1a", 0, 0, 0], ["Mo", "2i", 0.0578, 0.1364, 0.5531], ["Mo", "2i", 0.0744, 0.5305, 0.1545], ["Mo", "2i", 0.3004, 0.0529, 0.1605], ["Mo", "2i", 0.4352, 0.7169, 0.861], ["Ni", "1f", 0.5, 0, 0.5], ["Ni", "2i", 0.2198, 0.417, 0.4952], ["Ni", "2i", 0.3559, 0.3812, 0.83], ["Ni", "2i", 0.3665, 0.7154, 0.5035], ["P", "2i", 0.1003, 0.7348, 0.7677], ["P", "2i", 0.2982, 0.1291, 0.7748], ["P", "2i", 0.3002, 0.6664, 0.2362]], "relaxed_in": "r²SCAN", "starting_structure": "a calculated one from the Materials Project"}, "ground_state": {"method": "r²SCAN", "program": "our DFT code", "energy_above_hull_meV_per_atom": 19, "magnetic_order": "none"}, "notes_on_the_results": {"notes": ["Within 1.5 eV of the Fermi level the density of states, per eV and atom and averaged over about 0.1 eV, is highest (1.02) at −1.20 eV. Within 1.5 eV of the Fermi level it is lowest (0.50) at +1.25 eV."]}, "run_times": {"this_property": ["Our DFT code, r²SCAN single point with density of states (22 atoms, 6×6×6 k-mesh, 1,210-point k-mesh for the density of states): 5.0 min on 16 vCPUs (Intel Xeon)."]}}